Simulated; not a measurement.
{"formula": "Sc6MnSb2", "space_group": "P-62m", "property": "magnetic moments under pressure", "method": {"name": "r²SCAN, from cells of slightly less and more volume with the shape and atoms relaxed, at 0 K", "program": "dft", "known_error": "In our tests of r²SCAN on three strongly magnetic metals, the net moment's fall with pressure was within 12% of the measured one in two of them, but three times too small in YFe₂, and in 29 crystals whose d ln m/d ln V was 1 or more, another meta-GGA found no magnetic order in half, and typically differed by a factor of two in the rest."}, "notes": ["The values leave out spin–orbit coupling.", "The remaining notes are on the crystal's structure and ground state.", "r²SCAN can give a metal moments that are too large, or that the real one lacks, and can choose the wrong order."], "structure": {"cell": {"a": 7.59, "c": 4.122}, "sites": [["Sc", "3f", 0.4004, 0, 0], ["Sc", "3g", 0.7629, 0, 0.5], ["Mn", "1a", 0, 0, 0], ["Sb", "2d", "1/3", "2/3", 0.5]], "relaxed_in": "r²SCAN", "starting_structure": "a calculated one, made by putting other elements into a structure from the Materials Project or the Crystallography Open Database and relaxing it with the learned potential PET-OMat"}, "values": {"log_moment_slope_with_log_volume": 1.15, "hydrostatic_bulk_modulus_GPa": 66.4}, "ground_state": {"method": "r²SCAN", "program": "dft", "energy_above_hull_meV_per_atom": 0, "magnetic_order": "ferrimagnetic"}, "notes_on_the_results": {"notes": ["With 2% less and more volume (steps of 0.02 in ln V), and the shape and atoms relaxed, in the same magnetic order, the pressure changes by +1.38 and −1.28 GPa, which is a bulk modulus of 66.4 GPa. Each 1% of volume changes a by 0.24% and c by 0.51%.", "The integral of the spin density's size, which is 0.96 μB per atom, changes by −2.41% when squeezed and by +2.19% when stretched, so d ln m/d ln V is 1.15. The net moment changes by −0.045 and +0.040 μB per formula unit."]}, "run_times": {"this_property": ["r²SCAN relaxation in a fixed cell, 5 runs (9 atoms, 588 k-points, spin-polarised): from 30 s (1 step) to 63 s (4 steps) on 16 vCPUs (AMD EPYC), summing to 3.4 min."]}}